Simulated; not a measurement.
{"formula": "Mg2GeSe4", "space_group": "Pnma", "property": "relaxed structure and ground state", "method": {"name": "PBE", "program": "dft", "in_general": "The crystal is relaxed with density functional theory in a plane-wave PAW code, using PBE, a GGA functional, with spin. DFT starts from a learned potential's guess (PET-MAD or PET-OMat) where that lies near the starting structure, and from the starting structure too where the guess goes far. A few collinear magnetic orders are tried wherever a moment survives, and the relaxation keeps the starting symmetry unless such an order lowers it. All this is at 0 K, for perfectly ordered crystals, without zero-point energy, spin–orbit coupling, a Hubbard U or long-range dispersion forces."}, "values": {"volume_Å3_per_atom": 24.67, "density_g_per_cm3": 4.2, "formation_energy_eV_per_atom": -0.84, "band_gap_eV": 1.41, "least_direct_gap_eV": 1.54, "magnetic_order": "none"}, "structure": {"cell": {"a": 13.623, "b": 7.941, "c": 6.386}, "sites": [["Mg", "4a", 0, 0, 0], ["Mg", "4c", 0.231, 0.25, 0.4978], ["Ge", "4c", 0.4114, 0.25, 0.9109], ["Se", "4c", 0.0711, 0.25, 0.7496], ["Se", "4c", 0.4068, 0.25, 0.2815], ["Se", "8d", 0.1685, 0.5158, 0.2442]], "relaxed_in": "PBE", "starting_structure": "a calculated one from the Materials Project", "before_relaxation": {"space_group": "Pnma", "cell": {"a": 13.5, "b": 7.854, "c": 6.338}, "sites": [["Mg", "4a", 0, 0, 0], ["Mg", "4c", 0.2308, 0.25, 0.4973], ["Ge", "4c", 0.4114, 0.25, 0.9104], ["Se", "4c", 0.0708, 0.25, 0.7481], ["Se", "4c", 0.4071, 0.25, 0.2784], ["Se", "8d", 0.1681, 0.5156, 0.245]]}}, "notes_on_the_results": {"notes": ["Relaxed Mg₂GeSe₄: space group Pnma, 28 atoms in the primitive cell, 24.67 Å³ per atom, 4.20 g/cm³", "Neighbours: Mg1 has 6 Se (2 at 2.73, 2 at 2.74 and 2 at 2.78 Å) [MgSe₆ octahedron, angles 83 to 97°]. Mg2 has 6 Se (1 at 2.71, 1 at 2.76 and 4 at 2.79 Å) [MgSe₆ octahedron, angles 82 to 98°]. Ge has 4 Se (1 at 2.37 and 3 at 2.40 Å) [GeSe₄ tetrahedron, angles 101 to 117°]. Se1 has 1 Ge at 2.40 Å and 3 Mg (1 at 2.71 and 2 at 2.73 Å). Se2 has 1 Ge at 2.37 Å and 3 Mg (2 at 2.74 and 1 at 2.76 Å). Se3 has 1 Ge at 2.40 Å and 3 Mg (1 at 2.78 and 2 at 2.79 Å). The shortest Mg–Ge distance is 3.50 Å and Mg–Mg 3.97 Å.", "Formation energy: −0.840 eV per atom, from hcp Mg (space group P6_3/mmc), Ge (space group Fd-3m) and trigonal Se (space group P3_121).", "Magnetism: no moments survive from a start with parallel spins.", "Band gap (PBE): 1.41 eV, indirect, from Γ to a point near k = (0, 0, 0.33). The least direct gap is 1.54 eV, at Γ. Here k is in the reciprocal axes of the conventional cell."]}, "run_times": {"this_calculation": ["The learned potential PET-MAD, first guess at the structure, which DFT may not use (28 atoms): 11 s on 4 vCPUs (Intel Xeon).", "PBE single point, 2 runs (28 atoms): 30 s (60 k-points) and 41 s (18 k-points, spin-polarised) on 4 vCPUs (AMD EPYC).", "PBE relaxation (28 atoms, 18 k-points, 5 steps): 10 s on 16 vCPUs (AMD EPYC).", "PBE single point with band energies, 2 runs (28 atoms, 18 k-points): 13 s (bands at 17 k-points) and 19 s (bands at 36 k-points) on 16 vCPUs.", "Together these used 17 vCPU-minutes."]}}